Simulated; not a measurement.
{"material": "amorphous In₂O₃", "defect": "interstitial Na", "method": "These results are calculated by density functional theory, in the hybrid HSE06 unless a key names another functional. The film is modelled by 6 periodic cells, with no surface, which were chosen from 8 for a low energy and a wide gap. First the learned potential PET-MAD-S 1.6 quenched them from the melt at about 60 K/ps, with springs to keep hot anions from pairing. r²SCAN then aged each by keeping whichever of over 100 local disturbances lowered it, and r²SCAN+rVV10 relaxed it to zero stress. Plain r²SCAN then relaxed its atoms once more. Each site is a random hollow of a cell. The film only relaxes about the defect, and isn't melted or annealed with it, so an impurity that was there during growth may be bonded otherwise. The search can move the defect by a bond or more, and to another place at each charge. Our plane-wave PAW DFT code relaxed each charge at fixed volume and spin, first in r²SCAN (500 eV) from distorted starts and from the neighbouring charges' structures, and then in HSE06 (450 eV) from the best of those, at the k-point (¼, ¼, ¼), with Γ too for the band edges. Spin–orbit coupling and zero-point motion are left out. Charged cells have Kumagai and Oba's correction, and vertical levels that of Gake et al., both in our own code, with the film's dielectric constants from perturbation theory in r²SCAN, at Γ in one to three of its cells.", "known_error": "In our tests, mostly on vacancies, H and main-group guests in oxides and nitrides, a site's thermodynamic level in HSE06 moved by 0.05 eV in VASP at the same structures (root mean square), by 0.2 in a cell four times as large, and by 0.2 with 60% more starts, which moved a mean of six sites by 0.1. Most hardly moved, and a few by 1 eV or more. Those starts moved HSE06's vertical levels by 0.4 eV, and formation energies in both HSE06 and r²SCAN by 0.2, apart from two sites in Si₃N₄. Where we compared them, HSE06's gaps of such cells lay from about 1.5 eV under measured ones (SiO₂ and AlN) to about 1 over (Nb₂O₅), so whether a level near an edge is in a real film's gap isn't settled.", "check_against_measurements": "In HSE06, eleven vertical levels in amorphous oxides were 0.9 eV from measured absorption, photoemission and detrapping energies (root mean square), which misses our bar of 0.6, though an absorption also has the attraction that these leave out. The error in a change was 1.2 eV, against 2.1 for predicting none. HSE06's thermodynamic levels in two silicate glasses failed against redox potentials in melts: under 80% of pairs were in order, and changes were worse than predicting none. A melt compensates each charge and these cells don't, and the errors follow the defect's charge, by about 1 eV for each unit.", "definitions": "A level is the Fermi level at which two relaxed charges are equal in energy, whatever barrier lies between them. A vertical level keeps the atoms of its first charge, and has no attraction between electron and hole. Each method's edges are its own highest filled and lowest empty levels of the same cell with nothing added. They can be tail states, and they and the film's own traps can lie on the miscoordinated atoms that a fast quench leaves. U is the level at which a charge gains an electron less that at which it loses one. It is given only at sites where every carrier is on or beside the defect, and the spin on the Na changes in both steps with no bond between anions made or broken, so its mean needn't be the difference of the mean levels. A carrier counts as spread if under about half of it lies in a sphere of 15 atoms' volume. So small a cell can't hold a shallow, hydrogen-like state. A state with no unpaired electron is spin-restricted. Each method has its own state of each charge, which is the lowest that it found, except that one with a spread carrier has to be 0.7 eV lower to count, and one with a carrier trapped elsewhere 0.5 eV. Charges that weren't tried can be lower, as the film itself can trap further carriers. A bond is any contact within 0.45 Å of the covalent radii's sum that no third atom bridges at over 80°. Formation energies have the Fermi level at the method's own valence edge, and exchange atoms with bcc Na. They leave out what the glass itself gained, where undoing the defect shows a gain. If the Na held all the change, its formal valence would be the charge.", "charges_tried": ["+1", "0"], "sites": 6, "levels": [{"charges": "+1/0", "above_valence_edge_in_hse06_ev": null, "below_conduction_edge_in_hse06_ev": null, "above_valence_edge_by_site_in_hse06_ev": [null, null, null, null, null, null], "notes_on_hse06": ["At all 6 sites there is no value, as a carrier is spread over the cell at charge 0."]}], "states_in_hse06": [{"charge": "+1", "sites_where_it_is_the_lowest_of_the_charges_tried_somewhere_in_the_gap": 6, "sites_by_unpaired_electrons": {"0": 6}, "bonds_of_the_added_Na": {"O": {"mean_number": 5.5, "mean_length_angstrom": 2.3}}, "formation_energy_in_r2scan_ev": {"mean": -2.51, "standard_deviation": 0.63, "sites": 6}}, {"charge": "0", "sites_by_where_its_carriers_lie": {"some spread over the cell": 6}, "sites_where_it_is_the_lowest_of_the_charges_tried_somewhere_in_the_gap": 0}], "film": {"cells": 6, "atoms_in_a_cell": {"In": 42, "O": 63}, "atoms_of_all_its_cells_by_number_of_bonds_in_r2scan": {"In": {"4": 3, "5": 90, "6": 153, "7": 6}, "O": {"3": 90, "4": 288}}, "density_in_r2scan_rvv10_g_per_cm3": 7.04, "static_dielectric_constant_in_r2scan": 15.31, "electronic_dielectric_constant_in_r2scan": 4.63, "gap_in_hse06_ev": 2.12, "gap_in_r2scan_ev": 1.12, "cells_found_to_trap_one_hole_stably_with_nothing_added_in_hse06": "6 of 6", "level_of_that_hole_above_valence_edge_in_hse06_ev": {"mean": 0.68, "standard_deviation": 0.09, "sites": 6}, "cells_found_to_trap_one_electron_stably_with_nothing_added_in_hse06": "0 of 6"}, "run_times": ["a batch of r²SCAN relaxations in our DFT code, 40 runs (105 to 106 atoms): 16 to 770 s each on 16 vCPUs (AMD EPYC).", "a batch of r²SCAN single points in our DFT code, 6 runs (105 atoms): 11 to 14 s each on 16 vCPUs (AMD EPYC).", "a batch of HSE06 relaxations in our DFT code, 24 runs (105 to 106 atoms): 80 to 836 s each on 16 vCPUs (AMD EPYC).", "a batch of HSE06 single points in our DFT code, 6 runs (105 atoms): 35 to 50 s each on 16 vCPUs (AMD EPYC)."]}